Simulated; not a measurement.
{"formula": "Ba8RhPt2Sn", "space_group": "Cmmm", "property": "Mössbauer parameters", "of": {"nucleus": "119Sn"}, "method": {"name": "r²SCAN", "program": "dft", "known_error": "In our tests its isomer shifts missed 27 measured ones by 0.12 mm/s on average, and its splittings were typically a quarter off, and too large for tin(II)."}, "notes": ["The parameters are for atoms at rest. Velocities are for the γ ray of 23.87 keV. The splitting has the sign of eQVzz, for the excited level's tabulated quadrupole moment Q of −132 mb (Stone, IAEA, INDC(NDS)-0833, 2021).", "The isomer shift is against CaSnO₃ or SnO₂, from the density at the nucleus by a straight line that is fitted to the measured shifts of 27 sites. How well it ranks similar crystals hasn't been tested.", "Spin–orbit coupling is left out, which can move the gradients at and beside Pt and Sn. In our tests it moved some heavy elements' by next to nothing, and Bi's in Bi₂Se₃ by over half.", "Where the asymmetry is near 1, the signs and Vzz's axis say little."], "caution": "The crystal's structure or ground state is in some doubt; see the notes after the results.", "structure": {"cell": {"a": 10.496, "b": 10.851, "c": 9.76}, "sites": [["Ba", "4i", 0, 0.2978, 0], ["Ba", "4j", 0, 0.3174, 0.5], ["Ba", "8o", 0.1998, 0, 0.2218], ["Rh", "2a", 0, 0, 0], ["Pt", "4l", 0, 0.5, 0.2446], ["Sn", "2d", 0, 0, 0.5]], "relaxed_in": "r²SCAN", "starting_structure": "a calculated one from the Alexandria database"}, "values": {"sites": {"Sn": {"isomer_shift_mm_per_s": 2.2, "quadrupole_splitting_mm_per_s": 1.29, "Vzz_1e21_V_per_m2": 13.5, "asymmetry": 0.99}}}, "ground_state": {"method": "r²SCAN", "program": "dft", "energy_above_hull_meV_per_atom": 91, "magnetic_order": "none"}, "notes_on_the_results": {"notes": ["At Sn the asymmetry is so near 1 that the quadrupole splitting and Vzz have no sign.", "By Löwdin's projections, Sn's valence shell holds 1.44 s and 3.16 p electrons, of which the p orbital along the axis of Vzz holds 0.99 electrons, and the two across it 1.09 each on average. These counts move charge from anions to cations, so they compare only between sites with like neighbours, and to about 0.03 electron. In our tests an imbalance of under 0.2 electron followed the gradient poorly. In a few test crystals an s electron was worth about +3.6 mm/s of shift, and a p electron −0.4.", "The remaining notes are on the crystal's structure and ground state.", "The crystal's relaxation began in space group P2/m with 12 atoms in the primitive cell, and ended within 0.03 Å of the higher symmetry of space group Cmmm.", "No moments are counted, by the atomic spheres and the net moment, but the run that gives the ground state's energy is spin-polarised, which the real crystal may not be. Its spin density's absolute value adds up to 0.08 μB per atom. Other results here may be for a state without spin."]}, "run_times": {"this_property": ["r²SCAN single point with electric field gradients, 2 runs (12 atoms): 22 s (168 k-points) and 38 s (360 k-points) on 16 vCPUs (AMD EPYC).", "r²SCAN single point (12 atoms, 168 k-points): 26 s on 16 vCPUs (AMD EPYC).", "Together these used 23 vCPU-minutes."]}}